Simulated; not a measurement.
{"formula": "Ca4AgGa3", "space_group": "Pmm2", "property": "plasma frequency and Fermi velocity", "method": {"name": "r²SCAN", "program": "The DFT code and BoltzTraP2 26.3.1", "known_error": "In our tests on 28 metals, its plasma frequencies missed the measured ones by 13% in the median and were mostly too high, most of all in the magnets Fe and FeSn, at 1.7 and 2.6 times the measured."}, "notes": ["BoltzTraP2 interpolated the bands from 1144 irreducible k-points. The sums over the Fermi surface are at 300 K, without spin–orbit coupling. The plasma frequency is Drude's, unscreened. All electrons are taken to have one mean free path λ, which isn't calculated. Correlations that make electrons heavier are left out."], "structure": {"cell": {"a": 4.14, "b": 4.415, "c": 11.49}, "sites": [["Ca", "1a", 0, 0, 0], ["Ca", "1b", 0, 0.5, 0.2856], ["Ca", "1c", 0.5, 0, 0.4943], ["Ca", "1d", 0.5, 0.5, 0.7882], ["Ag", "1a", 0, 0, 0.7041], ["Ga", "1b", 0, 0.5, 0.5744], ["Ga", "1c", 0.5, 0, 0.2104], ["Ga", "1d", 0.5, 0.5, 0.0747]], "relaxed_in": "r²SCAN", "starting_structure": "a calculated one from the Alexandria database"}, "values": {"plasma_frequency_eV": 3.6, "rms_fermi_velocity_1e5_m_per_s": 4.61, "resistivity_times_mean_free_path_1e-16_ohm_m2": 19.5, "lowest_plasma_frequency_eV": 1.59, "highest_plasma_frequency_eV": 4.85, "resistivity_times_mean_free_path_along_best_axis_1e-16_ohm_m2": 12.3, "resistivity_times_mean_free_path_along_worst_axis_1e-16_ohm_m2": 78.1}, "ground_state": {"method": "r²SCAN", "program": "dft", "energy_above_hull_meV_per_atom": 27, "magnetic_order": "none"}, "notes_on_the_results": {"notes": ["The plasma frequency is 4.85 eV along a, 3.57 along b and 1.59 along c, with a root mean square of 3.60. On their own k-mesh, these sums have 0.61 states per eV and atom at the Fermi level.", "The resistivity times λ is 12.3 × 10⁻¹⁶ Ω m² along a, 16.7 along b and 78.1 along c, with a harmonic mean of 19.5."]}, "run_times": {"this_property": ["r²SCAN single point with band energies (8 atoms, 240 k-points, bands at 72 k-points): 46 s on 4 vCPUs (AMD EPYC).", "r²SCAN single point with band energies, 6 runs (8 atoms, 240 k-points): from 16 s (bands at 180 k-points) to 48 s (bands at 1,144 k-points) on 16 vCPUs (AMD EPYC), summing to 2.6 min.", "BoltzTraP2, band interpolation and Boltzmann transport, 4 runs (8 atoms, 6 bands): from 3 s (72 irreducible k-points) to 9 s (448 irreducible k-points) on 4 vCPUs (Intel Xeon), summing to 23 s.", "Together these used 46 vCPU-minutes."]}}